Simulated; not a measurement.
{"series": "Core levels after adsorption of MoO2Cl2 on hydroxylated (0001) faces of semiconductors", "what_changes": "the compound", "about": "These values are gathered from the members' own records, and the series may have further members that aren't given here. A pair of members is compared in the methods that have both. The methods disagree on it if two put it in opposite orders, each by more than any stated margin, and it's otherwise too close to tell if one is within that margin. Signs are counted likewise. A percentage is null where the mean size is within the margin. Agreement between methods doesn't show that they're right.", "quantities": [{"quantity": "Mo 3d5/2 binding energy from the clean face's vacuum level, in eV", "methods_and_checks": ["Plane-wave PAW DFT in VASP 6.6.1, as the difference of total energies with and without a core hole, corrected on a surface for the hole's periodic images. Each functional takes the same structure, which r²SCAN+rVV10 in our DFT code relaxed, mostly from a learned potential's proposal. Each element's binding energies are tied to one measured line, so the functionals' agreement on their size shows little, and it's their changes between members that test them. The runs have a frozen core, and on our test molecules r²SCAN's 2p shifts of Al, Si, P and S were on average 6 to 7% larger than all-electron PySCF's, by up to 0.6 eV, and some metals' were off by as large a share or more. A small shift whose initial- and final-state parts nearly cancel can be off by a larger one. A member with unlike atoms of an element gives the sort that its note names. Unless the quantity names an element, that atom can be of another element from one member to the next, as the one that binds comes first. Outside metals each face has its own zero, its vacuum level, so a change of binding energy between faces includes that of their potentials, and spectra wouldn't show it as it stands. Members can differ in their site and coverage, and their own records have the known errors."], "members": [{"member": "AlN(0001), with OH on three in four of the top Al atoms and H₂O on the rest", "note": "3d5/2 of Mo in MoO2Cl2, bonded to 2 O and 2 Cl, and to O of the surface; its own record has a doubt; its sort is unchecked against measurements. Its energy was slow to settle, probably as electrons drifted into a level that the hole pulls down, so every functional's value may include some or all of that transfer. Its values, but for PBEsol's, are from a second start, which stops sooner, with less transfer of electrons, and where a transfer is real the first may be the better.", "HSE06": 238.51, "PBEsol": 237.18}, {"member": "hydroxylated wurtzite ZnO(0001), with 5.6 bridging OH per nm²", "note": "3d5/2 of Mo in MoO2Cl2, bonded to 2 O and 2 Cl, and to O of the surface; its own record has a doubt; its sort is unchecked against measurements. Its energy was slow to settle, probably as electrons drifted into a level that the hole pulls down, so every functional's value may include some or all of that transfer.", "r²SCAN": 235.39, "HSE06": 236.22, "PBEsol": 234.95}]}, {"quantity": "shift from free MoO2Cl2's Mo bonded to 2 O and 2 Cl, in eV", "methods_and_checks": ["Plane-wave PAW DFT in VASP 6.6.1, as the difference of total energies with and without a core hole, corrected on a surface for the hole's periodic images. Each functional takes the same structure, which r²SCAN+rVV10 in our DFT code relaxed, mostly from a learned potential's proposal. Each element's binding energies are tied to one measured line, so the functionals' agreement on their size shows little, and it's their changes between members that test them. The runs have a frozen core, and on our test molecules r²SCAN's 2p shifts of Al, Si, P and S were on average 6 to 7% larger than all-electron PySCF's, by up to 0.6 eV, and some metals' were off by as large a share or more. A small shift whose initial- and final-state parts nearly cancel can be off by a larger one. A member with unlike atoms of an element gives the sort that its note names. Unless the quantity names an element, that atom can be of another element from one member to the next, as the one that binds comes first. Outside metals each face has its own zero, its vacuum level, so a change of binding energy between faces includes that of their potentials, and spectra wouldn't show it as it stands. Members can differ in their site and coverage, and their own records have the known errors."], "members": [{"member": "AlN(0001), with OH on three in four of the top Al atoms and H₂O on the rest", "note": "3d5/2 of Mo in MoO2Cl2, bonded to 2 O and 2 Cl, and to O of the surface; counted from free MoO2Cl2's Mo bonded to 2 O and 2 Cl; its own record has a doubt; its sort is unchecked against measurements. Its energy was slow to settle, probably as electrons drifted into a level that the hole pulls down, so every functional's value may include some or all of that transfer. Its values, but for PBEsol's, are from a second start, which stops sooner, with less transfer of electrons, and where a transfer is real the first may be the better.", "HSE06": -1.76, "PBEsol": -1.96}, {"member": "hydroxylated wurtzite ZnO(0001), with 5.6 bridging OH per nm²", "note": "3d5/2 of Mo in MoO2Cl2, bonded to 2 O and 2 Cl, and to O of the surface; counted from free MoO2Cl2's Mo bonded to 2 O and 2 Cl; its own record has a doubt; its sort is unchecked against measurements. Its energy was slow to settle, probably as electrons drifted into a level that the hole pulls down, so every functional's value may include some or all of that transfer.", "r²SCAN": -4.22, "HSE06": -4.05, "PBEsol": -4.19}]}, {"quantity": "Cl 2p3/2 binding energy from the clean face's vacuum level, in eV", "methods_and_checks": ["Plane-wave PAW DFT in VASP 6.6.1, as the difference of total energies with and without a core hole, corrected on a surface for the hole's periodic images. Each functional takes the same structure, which r²SCAN+rVV10 in our DFT code relaxed, mostly from a learned potential's proposal. Each element's binding energies are tied to one measured line, so the functionals' agreement on their size shows little, and it's their changes between members that test them. The runs have a frozen core, and on our test molecules r²SCAN's 2p shifts of Al, Si, P and S were on average 6 to 7% larger than all-electron PySCF's, by up to 0.6 eV, and some metals' were off by as large a share or more. A small shift whose initial- and final-state parts nearly cancel can be off by a larger one. A member with unlike atoms of an element gives the sort that its note names. Unless the quantity names an element, that atom can be of another element from one member to the next, as the one that binds comes first. Outside metals each face has its own zero, its vacuum level, so a change of binding energy between faces includes that of their potentials, and spectra wouldn't show it as it stands. Members can differ in their site and coverage, and their own records have the known errors."], "members": [{"member": "AlN(0001), with OH on three in four of the top Al atoms and H₂O on the rest", "note": "2p3/2 of Cl in MoO2Cl2, bonded to Mo; its own record has a doubt; its sort is unchecked against measurements. Its energy was slow to settle, probably as electrons drifted into a level that the hole pulls down, so every functional's value may include some or all of that transfer.", "r²SCAN": 203.85, "HSE06": 203.92, "PBEsol": 203.85}, {"member": "hydroxylated wurtzite ZnO(0001), with 5.6 bridging OH per nm²", "note": "2p3/2 of Cl in MoO2Cl2, bonded to Mo, and to Zn of the surface; the mean of 1 at 201.93 and 1 at 202.45 in r²SCAN; its own record has a doubt; its sort is unchecked against measurements", "r²SCAN": 202.19, "HSE06": 202.22, "PBEsol": 202.2}], "agreement": {"margin": 0.1, "all methods": {"on_each_member's_sign": {"agree": 2, "disagree": 0}, "on_each_pair's_order": {"agree": 1, "disagree": 0}}, "HSE06 against r²SCAN": {"on_each_member's_sign": {"agree": 2, "disagree": 0}, "on_each_pair's_order": {"agree": 1, "disagree": 0}, "mean_difference": 0.05, "mean_absolute_difference_as_percent_of_the_mean_size": 0.0, "mean_absolute_difference_in_changes_between_members_as_percent_of_their_mean_size": 2.4}, "PBEsol against r²SCAN": {"on_each_member's_sign": {"agree": 2, "disagree": 0}, "on_each_pair's_order": {"agree": 1, "disagree": 0}, "mean_difference": 0.005, "mean_absolute_difference_as_percent_of_the_mean_size": 0.0, "mean_absolute_difference_in_changes_between_members_as_percent_of_their_mean_size": 0.6}}}, {"quantity": "shift from free MoO2Cl2's Cl bonded to Mo, in eV", "methods_and_checks": ["Plane-wave PAW DFT in VASP 6.6.1, as the difference of total energies with and without a core hole, corrected on a surface for the hole's periodic images. Each functional takes the same structure, which r²SCAN+rVV10 in our DFT code relaxed, mostly from a learned potential's proposal. Each element's binding energies are tied to one measured line, so the functionals' agreement on their size shows little, and it's their changes between members that test them. The runs have a frozen core, and on our test molecules r²SCAN's 2p shifts of Al, Si, P and S were on average 6 to 7% larger than all-electron PySCF's, by up to 0.6 eV, and some metals' were off by as large a share or more. A small shift whose initial- and final-state parts nearly cancel can be off by a larger one. A member with unlike atoms of an element gives the sort that its note names. Unless the quantity names an element, that atom can be of another element from one member to the next, as the one that binds comes first. Outside metals each face has its own zero, its vacuum level, so a change of binding energy between faces includes that of their potentials, and spectra wouldn't show it as it stands. Members can differ in their site and coverage, and their own records have the known errors."], "members": [{"member": "AlN(0001), with OH on three in four of the top Al atoms and H₂O on the rest", "note": "2p3/2 of Cl in MoO2Cl2, bonded to Mo; counted from free MoO2Cl2's Cl bonded to Mo; its own record has a doubt; its sort is unchecked against measurements. Its energy was slow to settle, probably as electrons drifted into a level that the hole pulls down, so every functional's value may include some or all of that transfer.", "r²SCAN": -2.7, "HSE06": -2.67, "PBEsol": -2.72}, {"member": "hydroxylated wurtzite ZnO(0001), with 5.6 bridging OH per nm²", "note": "2p3/2 of Cl in MoO2Cl2, bonded to Mo, and to Zn of the surface; the mean of 1 at -4.61 and 1 at -4.09 in r²SCAN; counted from free MoO2Cl2's Cl bonded to Mo; its own record has a doubt; its sort is unchecked against measurements", "r²SCAN": -4.35, "HSE06": -4.37, "PBEsol": -4.37}], "agreement": {"margin": 0.1, "all methods": {"on_each_member's_sign": {"agree": 2, "disagree": 0}, "on_each_pair's_order": {"agree": 1, "disagree": 0}}, "HSE06 against r²SCAN": {"on_each_member's_sign": {"agree": 2, "disagree": 0}, "on_each_pair's_order": {"agree": 1, "disagree": 0}, "mean_difference": 0.005, "mean_absolute_difference_as_percent_of_the_mean_size": 0.7, "mean_absolute_difference_in_changes_between_members_as_percent_of_their_mean_size": 3.0}, "PBEsol against r²SCAN": {"on_each_member's_sign": {"agree": 2, "disagree": 0}, "on_each_pair's_order": {"agree": 1, "disagree": 0}, "mean_difference": -0.02, "mean_absolute_difference_as_percent_of_the_mean_size": 0.6, "mean_absolute_difference_in_changes_between_members_as_percent_of_their_mean_size": 0.0}}}, {"quantity": "O 1s binding energy from the clean face's vacuum level, in eV", "methods_and_checks": ["Plane-wave PAW DFT in VASP 6.6.1, as the difference of total energies with and without a core hole, corrected on a surface for the hole's periodic images. Each functional takes the same structure, which r²SCAN+rVV10 in our DFT code relaxed, mostly from a learned potential's proposal. Each element's binding energies are tied to one measured line, so the functionals' agreement on their size shows little, and it's their changes between members that test them. The runs have a frozen core, and on our test molecules r²SCAN's 2p shifts of Al, Si, P and S were on average 6 to 7% larger than all-electron PySCF's, by up to 0.6 eV, and some metals' were off by as large a share or more. A small shift whose initial- and final-state parts nearly cancel can be off by a larger one. A member with unlike atoms of an element gives the sort that its note names. Unless the quantity names an element, that atom can be of another element from one member to the next, as the one that binds comes first. Outside metals each face has its own zero, its vacuum level, so a change of binding energy between faces includes that of their potentials, and spectra wouldn't show it as it stands. Members can differ in their site and coverage, and their own records have the known errors."], "members": [{"member": "AlN(0001), with OH on three in four of the top Al atoms and H₂O on the rest", "note": "1s of O in MoO2Cl2, bonded to Mo; its own record has a doubt; its sort is unchecked against measurements. Its energy was slow to settle, probably as electrons drifted into a level that the hole pulls down, so every functional's value may include some or all of that transfer.", "r²SCAN": 536.33, "HSE06": 536.4, "PBEsol": 536.36}, {"member": "hydroxylated wurtzite ZnO(0001), with 5.6 bridging OH per nm²", "note": "1s of O in MoO2Cl2, bonded to Mo, and to Zn of the surface; its own record has a doubt; its sort is unchecked against measurements", "r²SCAN": 533.91, "HSE06": 533.88, "PBEsol": 534.01}], "agreement": {"margin": 0.1, "all methods": {"on_each_member's_sign": {"agree": 2, "disagree": 0}, "on_each_pair's_order": {"agree": 1, "disagree": 0}}, "HSE06 against r²SCAN": {"on_each_member's_sign": {"agree": 2, "disagree": 0}, "on_each_pair's_order": {"agree": 1, "disagree": 0}, "mean_difference": 0.02, "mean_absolute_difference_as_percent_of_the_mean_size": 0.0, "mean_absolute_difference_in_changes_between_members_as_percent_of_their_mean_size": 4.1}, "PBEsol against r²SCAN": {"on_each_member's_sign": {"agree": 2, "disagree": 0}, "on_each_pair's_order": {"agree": 1, "disagree": 0}, "mean_difference": 0.065, "mean_absolute_difference_as_percent_of_the_mean_size": 0.0, "mean_absolute_difference_in_changes_between_members_as_percent_of_their_mean_size": 2.9}}}, {"quantity": "shift from free MoO2Cl2's O bonded to Mo, in eV", "methods_and_checks": ["Plane-wave PAW DFT in VASP 6.6.1, as the difference of total energies with and without a core hole, corrected on a surface for the hole's periodic images. Each functional takes the same structure, which r²SCAN+rVV10 in our DFT code relaxed, mostly from a learned potential's proposal. Each element's binding energies are tied to one measured line, so the functionals' agreement on their size shows little, and it's their changes between members that test them. The runs have a frozen core, and on our test molecules r²SCAN's 2p shifts of Al, Si, P and S were on average 6 to 7% larger than all-electron PySCF's, by up to 0.6 eV, and some metals' were off by as large a share or more. A small shift whose initial- and final-state parts nearly cancel can be off by a larger one. A member with unlike atoms of an element gives the sort that its note names. Unless the quantity names an element, that atom can be of another element from one member to the next, as the one that binds comes first. Outside metals each face has its own zero, its vacuum level, so a change of binding energy between faces includes that of their potentials, and spectra wouldn't show it as it stands. Members can differ in their site and coverage, and their own records have the known errors."], "members": [{"member": "AlN(0001), with OH on three in four of the top Al atoms and H₂O on the rest", "note": "1s of O in MoO2Cl2, bonded to Mo; counted from free MoO2Cl2's O bonded to Mo; its own record has a doubt; its sort is unchecked against measurements. Its energy was slow to settle, probably as electrons drifted into a level that the hole pulls down, so every functional's value may include some or all of that transfer.", "r²SCAN": -2.07, "HSE06": -2.04, "PBEsol": -2.1}, {"member": "hydroxylated wurtzite ZnO(0001), with 5.6 bridging OH per nm²", "note": "1s of O in MoO2Cl2, bonded to Mo, and to Zn of the surface; counted from free MoO2Cl2's O bonded to Mo; its own record has a doubt; its sort is unchecked against measurements", "r²SCAN": -4.49, "HSE06": -4.56, "PBEsol": -4.46}], "agreement": {"margin": 0.1, "all methods": {"on_each_member's_sign": {"agree": 2, "disagree": 0}, "on_each_pair's_order": {"agree": 1, "disagree": 0}}, "HSE06 against r²SCAN": {"on_each_member's_sign": {"agree": 2, "disagree": 0}, "on_each_pair's_order": {"agree": 1, "disagree": 0}, "mean_difference": -0.02, "mean_absolute_difference_as_percent_of_the_mean_size": 1.5, "mean_absolute_difference_in_changes_between_members_as_percent_of_their_mean_size": 4.1}, "PBEsol against r²SCAN": {"on_each_member's_sign": {"agree": 2, "disagree": 0}, "on_each_pair's_order": {"agree": 1, "disagree": 0}, "mean_difference": 0.0, "mean_absolute_difference_as_percent_of_the_mean_size": 0.9, "mean_absolute_difference_in_changes_between_members_as_percent_of_their_mean_size": 2.5}}}]}